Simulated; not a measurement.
{"formula": "Zr2CrPt", "space_group": "P4/mmm", "property": "magnetocrystalline anisotropy and orbital moments", "method": {"name": "r²SCAN with spin–orbit coupling, in the projected form, by second variation, summed by tetrahedra", "program": "dft", "known_error": "On 20 ferromagnetic metals in our tests, given their measured structures and orders, it had the measured easy direction for 16 and the anisotropy constant within a factor of two for 10, but another order can reverse its sign. r²SCAN has no unique form for spins that can tilt. On 60 random magnets with small cells, in the DFT code but with smearing, older PAW data and coarser k-meshes, the spin–orbit part in its multicollinear form, which we trust less, differed from the projected form's by a median of 21%, and had the other sign for 6. In the projected form, second variation came within 10% of self-consistent runs for 56 of the 58 of those that had both."}, "notes": ["With so heavy an element, second variation can be a third off a self-consistent result.", "The anisotropy is for 0 K, and includes the dipolar energy. We haven't tested the orbital moments against measurements.", "The remaining notes are on the crystal's structure and ground state.", "r²SCAN puts the magnetic metals Cr, Fe and Co too low in energy beside many of their compounds, so one that has been made can seem unstable, most of all where that element is among its competing phases.", "r²SCAN can give a metal moments that are too large, or that the real one lacks, and can choose the wrong order."], "caution": "Some of these results are doubtful; see the notes after them.", "structure": {"cell": {"a": 3.316, "c": 6.481}, "sites": [["Zr", "2g", 0, 0, 0.2425], ["Cr", "1c", 0.5, 0.5, 0], ["Pt", "1d", 0.5, 0.5, 0.5]], "relaxed_in": "r²SCAN", "starting_structure": "a guess, made by putting other elements into a known structure and scaling its cell"}, "values": {"anisotropy_constant_MJ_per_m3": 0.16, "anisotropy_energy_meV_per_magnetic_atom": 0.071, "easy_axis": "c", "direction_is_clear_of_the_k_point_error": false, "spin_magnetisation_T": 0.11, "orbital_moments_μB": {"spins along c": {"Zr": -0.003, "Cr": -0.013, "Pt": -0.002}, "spins along a": {"Zr": -0.008, "Cr": -0.005, "Pt": 0.0}}}, "ground_state": {"method": "r²SCAN", "program": "dft", "energy_above_hull_meV_per_atom": 172, "magnetic_order": "ferromagnetic", "kind_of_order_is_decided_in_this_method": false}, "notes_on_the_results": {"notes": ["Spin–orbit coupling is added to the collinear state by second variation. In r²SCAN the spin moments within atomic spheres are Zr −0.26, Cr 1.47, Pt −0.03 μB.", "The easy axis comes out as c. Spins at right angles to it, along a, cost 0.071 meV per magnetic atom more, so K = 0.160 MJ/m³, to within about 0.105 from the k-points and how they are summed. K is too near its error, so which direction is easier isn't settled.", "In meV per magnetic atom, the energy along a less that along c is made of +0.100 from spin–orbit coupling in second variation with smearing, −0.019 from removing the smearing and −0.009 from the dipolar fields between the atoms (without a sample's shape). Half the change in each element's spin–orbit energy is Zr −0.035, Cr −0.033, Pt +0.182. That splits what two elements cause together equally between them, and would add up to the first part if second order were exact.", "Orbital moments are means over a site's atoms, projected on orthogonalised (Löwdin) atomic orbitals, in second variation, and positive where parallel to the atom's spin.", "The anisotropy field 2|K|/M would be 3.75 T and the hardness 4.18, but no field, magnetic hardness or energy product is given as a value, since K's sign isn't settled.", "The dipolar part is summed over the spin density of the run without spin–orbit coupling. It leaves out each atom's field on itself, taking an atom to be all the points that lie nearest to it.", "In its projected form, r²SCAN sees the spin density only along the direction that is being tested, so a tilt of the spins away from that direction has no exchange field.", "The finest k-mesh has 13,824 points. The directions' energies are summed on it by tetrahedra, which have no smearing but converge more slowly with the k-mesh. The density, the spin and orbital moments and the elements' shares have a Gaussian smearing of 0.1 eV. The PAW data and the cutoff, of 627 eV, are the defaults of the DFT code.", "The remaining notes are on the crystal's structure and ground state.", "The magnetic order is undecided, since the lowest states are too close to rank with confidence."]}, "run_times": {"this_property": ["r²SCAN single point (4 atoms, 512 k-points, spin-polarised): 11 s on 4 vCPUs (Intel Xeon).", "NumPy and SciPy, dipolar sum over the spin density: 1 s on 4 vCPUs (Intel Xeon).", "r²SCAN single point with force-theorem magnetic anisotropy, continued from the converged state, 2 runs (4 atoms, 512 k-points, spin-polarised): 55 s (4,096-point k-mesh for the non-self-consistent bands) and 1.8 min (13,824-point k-mesh for the non-self-consistent bands) on 4 vCPUs (Intel Xeon).", "Together these used 12 vCPU-minutes."]}}